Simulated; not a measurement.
{"formula": "SrMgPd2Ga2", "space_group": "P-3m1", "property": "plasma frequency and Fermi velocity", "method": {"name": "r²SCAN", "program": "The DFT code and BoltzTraP2 26.3.1", "known_error": "In our tests on 28 metals, its plasma frequencies missed the measured ones by 13% in the median and were mostly too high, most of all in the magnets Fe and FeSn, at 1.7 and 2.6 times the measured."}, "notes": ["BoltzTraP2 interpolated the bands from 211 irreducible k-points. The sums over the Fermi surface are at 300 K, without spin–orbit coupling. The plasma frequency is Drude's, unscreened. All electrons are taken to have one mean free path λ, which isn't calculated. Correlations that make electrons heavier are left out."], "structure": {"cell": {"a": 4.396, "c": 7.331}, "sites": [["Sr", "1a", 0, 0, 0], ["Mg", "1b", 0, 0, 0.5], ["Pd", "2d", "1/3", "2/3", 0.3346], ["Ga", "2d", "1/3", "2/3", 0.696]], "relaxed_in": "r²SCAN", "starting_structure": "a calculated one from the Alexandria database"}, "values": {"plasma_frequency_eV": 5.54, "rms_fermi_velocity_1e5_m_per_s": 7.17, "resistivity_times_mean_free_path_1e-16_ohm_m2": 12.8, "lowest_plasma_frequency_eV": 2.97, "highest_plasma_frequency_eV": 6.45, "resistivity_times_mean_free_path_along_best_axis_1e-16_ohm_m2": 9.99, "resistivity_times_mean_free_path_along_worst_axis_1e-16_ohm_m2": 29.5}, "ground_state": {"method": "r²SCAN", "program": "dft", "energy_above_hull_meV_per_atom": 6, "magnetic_order": "none"}, "notes_on_the_results": {"notes": ["The plasma frequency is 6.45 eV in the ab plane and 2.97 along c, with a root mean square of 5.54. On their own k-mesh, these sums have 0.47 states per eV and atom at the Fermi level.", "The resistivity times λ is 9.99 × 10⁻¹⁶ Ω m² in the ab plane and 29.5 along c, with a harmonic mean of 12.8."]}, "run_times": {"this_property": ["r²SCAN single point with band energies, 2 runs (6 atoms, 450 k-points): 16 s (bands at 82 k-points) and 25 s (bands at 211 k-points) on 4 vCPUs (AMD EPYC).", "r²SCAN single point with band energies (6 atoms, 450 k-points, bands at 320 k-points): 10 s on 16 vCPUs (AMD EPYC).", "BoltzTraP2, band interpolation and Boltzmann transport, 2 runs (6 atoms, 5 bands): 8 s (82 irreducible k-points) and 10 s (211 irreducible k-points) on 4 vCPUs (Intel Xeon).", "Together these used 6.6 vCPU-minutes."]}}